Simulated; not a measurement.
{"film": "amorphous In–Ga–Zn oxide (In:Ga:Zn = 3:1:1)", "defect": "one F in place of an O", "series": "F atoms in place of O in amorphous In–Ga–Zn oxide (In:Ga:Zn = 3:1:1), from site to site", "method": "Plane-wave PAW DFT in our DFT code, at the one k-point (¼, ¼, ¼) and at the film's own fixed lattice. r²SCAN found the structures, with the middle of a smooth cutoff at 330 eV in the searches and then at 540 eV. HSE06, DD-PBE0 and HISS are single points at those structures, at 510 eV. DD-PBE0 has 1/ε∞ = 0.26 of exact exchange, by the film's calculated ε∞, and HISS is a double range-separated hybrid. An even number of electrons was relaxed without spin, and then tested for a lower magnetic state in r²SCAN, but not in the hybrids. \"HSE06, relaxed\" is no single point, but has each structure converged again in HSE06. At each charge DFT relaxed starting structures about the site. Where a first round of those gave a form of the wanted sort, with an even number of electrons, a learned potential proposed more. The lowest form of that sort was taken, which needn't be the lowest in the cell. Where hops were searched, it then settled, step by step, into any lower minimum that it reaches with its charge kept, either over less than 0.2 eV or, if that minimum is no hop away, by a way no higher than its lowest hop. The film wasn't annealed about it. At +1 it's the ion F⁻ at the chosen O's site, or within 2.5 Å of it. At −1, r²SCAN searched for a form that traps two further electrons on metals, of which one lies within 4.2 Å of that site or of the ion. Where there is none, or the level (+1/−1) lies over the conduction edge, it's a shallow donor as far as this search shows, and any such trap is at most metastable. Its starts had the ion at or beside its site, so that form and level are for an ion that has had no time to diffuse away. Parting into a neutral vacancy and a distant ion is often lower, and is estimated apart, where both were calculated. That adds the vacancy's formation energy to that of the added ion that is its cell's lowest in r²SCAN, with no interaction or barrier. Charge 0 wasn't searched, since all three traps of one electron that we tested gave it to the band in a larger cell. A formation energy has the Fermi level at the same method's conduction edge, counts F from ½F₂ and O from ½O₂ at rest, and has Kumagai and Oba's correction for a charge's images. A level (q/q′) is the Fermi level at which those charges' lowest forms tie. Unless they say otherwise, levels are counted from the same method's conduction edge in the perfect cell, with its atoms at rest, so a positive one is in the band. The valence edge is that cell's highest filled level, and a level under it means that the holes would rather be in the band. Two charges' forms may lie at different places, and what is calculated from both then includes the energy of that move. The edges are from a 2×2×2 mesh through Γ. Electrons that spread over more than a quarter of the atoms are the band's, and give no value. Atoms' charges and spins, lengths and harmonic wavenumbers are r²SCAN's, the last with all but the defect's own atoms held. A free energy adds the ideal gases, those atoms' modes and an O₂'s spin states, less the chosen O's three modes for each O of the film that those atoms include or replace, and no other change in the film's vibrations or edges. To see whether the glass itself had relaxed, each of r²SCAN's forms was undone and relaxed, which can miss a gain. A form one hop away wasn't, and may include one. It's the end of a hop that was recorded, and others may end lower. In, Ga and Zn count as bonded to O, F or N within 2.65, 2.35 and 2.5 Å, and to Cl within 0.35 more. Two anions are bonded within 2.1 Å, or 2.3 with Cl. A metal's count of O leaves out an added O₂. Its bond to O is broken or made if it passes that length by 0.15 Å on both sides. Coordinates are in Å from the middle of the defect's anions, or from the O that has most of a lone hole, as are a form's distances to the chosen site and to other forms. The film's change leaves out any atom that is added or taken out, with its bonds.", "film's_making": "The film is modelled by 8 cubic, periodic and stoichiometric cells of 168 atoms, with no surface and no hydrogen of their own. A learned potential cooled each from a melt, at 10 K/ps from 1,900 to 700 K, at no pressure. r²SCAN relaxed the cells to zero pressure, though a cube keeps a shear stress of about 1 GPa, and aged them: it put a vacancy (neutral, and +2) or a proton at each O, or a hydride beside each metal atom, relaxed, undid that and relaxed again, and kept any form that was over 0.04 eV lower with no O–O or metal–metal bond. A wider search can still find lower ones. A sputtered or ALD film isn't made so, and its structure may differ.", "known_errors": "At 30 sites of ten such defects in three compositions, r²SCAN's search was repeated with up to twice the starts and other random shakes. Of their 55 forms, 51 kept their energy within 0.05 eV. The other four differed by 0.3 to 0.5 eV (20 to 35% of r²SCAN's mean gap), two each way, so a search can miss a lower form. The two that fell were among the five traps beside F or Cl, so the level (+1/−1) may well be too high, there by 0.15 eV. In cells four times as large, relaxed again in r²SCAN at the lower cutoff and with no new search, 55 formation energies moved by 0.13 eV, and 39 levels by 0.12 (root mean squares; both about 9% of that gap). Those of charged added O, of two holes and of two trapped electrons moved by up to 0.5. At the same structures, 16 r²SCAN levels differed in VASP by 0.04 eV, and 47 formation energies by 0.08 (root mean squares; 3 and 6% of that gap). From each method's conduction edge, 27 two-electron levels of added O, and of N, F or Cl in an O's place, lay on average 0.60 eV higher in r²SCAN than in the RPA with G₀W₀'s edge, and 0.42 higher in HSE06 (20 and 14% of G₀W₀'s gap). DD-PBE0's and HISS's differed from the RPA's by 2 and 4% of it (root mean squares).", "lab_check": "No energy or level of this defect in an amorphous film was compared with a measurement, so those and their trends with composition are unchecked. In crystals, the enthalpies of making ZnF₂ and GaF₃ from their metals' oxides and F₂, with O₂ given off, were compared with measured ones, at 298 K and with r²SCAN's harmonic modes. HSE06's were 2.5% off (0.05 eV for each F; a root mean square), within our bar of 0.2 eV, r²SCAN's and DD-PBE0's 3%, and HISS's 6%. In crystalline In₂O₃ and ZnO, r²SCAN's search found no form that traps further electrons. That agrees with measured films of In₂O₃ and (Mg,Zn)O, in which F is a shallow donor, though most of their F gives no carrier. HSE06's gap of amorphous InGaZnO₄ is 21% under measured ones, and DD-PBE0's and HISS's are 8 to 9% over.", "cell": {"atoms": "In42 Ga14 Zn14 O98", "side_Å": 12.91, "film's_density_g/cm³": 6.27}, "site": "cell 2, site 106 (In3), an O that was chosen at random, apart from its cell's others", "that_O_in_the_perfect_film": {"its_metals_(and_how_many_O_each_has)": "In at 2.03 Å (6 O), In at 2.06 Å (6 O), In at 2.09 Å (6 O)", "Bader_charge_e": -1.3, "electron's_potential_energy_over_the_mean_at_O_eV": 0.72, "atoms_within_3.5_Å_of_it_xyz": "O 0.00 0.00 0.00; In 0.91 -0.88 1.58; In -1.63 -0.88 -0.90; In 0.01 1.89 -0.88; O -1.91 1.04 -1.77; O -0.23 -1.48 -2.41; O 2.84 -0.48 0.74; O 1.39 1.39 -2.32; O -0.93 -0.95 2.75; O 1.31 1.18 2.52; O -3.04 0.26 0.31; O -0.72 2.89 0.80; O 1.36 -2.79 0.56; In 2.91 0.61 -1.10; O 2.19 2.39 0.12; O -1.92 -2.89 -0.04"}, "cell's_gap_eV": {"r²SCAN": 1.07, "HSE06": 2.12, "DD-PBE0": 2.9, "HISS": 3.01, "HSE06, relaxed": 2.19}, "calculated_static_permittivity_in_the_correction": 13.9, "charges": [{"charge": "+1", "starting_structures": "22", "it_is": "a fluoride ion", "its_anions": [{"atom": "F", "its_metals_(and_how_many_O_each_has)": "In at 2.12 Å (5 O), In at 2.18 Å (5 O), In at 2.24 Å (5 O)", "Bader_charge_e": -0.8}], "from_the_chosen_site_Å": 0.05, "film's_change": {"furthest_move": "In by 0.14 Å"}, "atoms_within_3.5_Å_xyz": "F 0.00 0.00 0.00; In 0.98 -0.95 1.63; In -1.71 -0.90 -1.01; In 0.08 2.03 -0.96; O -1.78 1.07 -1.77; O -0.21 -1.47 -2.40; O 2.81 -0.48 0.66; O -0.88 -0.93 2.66; O -0.70 2.79 0.78; O 1.38 1.29 -2.31; O -2.99 0.26 0.25; O 1.32 1.15 2.47; O 1.36 -2.78 0.54; O 2.20 2.38 0.05; In 2.99 0.61 -1.17; O -1.89 -2.86 -0.09", "its_own_atoms'_wavenumbers_cm⁻¹": [442, 306, 177], "formation_energy_eV": {"r²SCAN": -1.78, "HSE06": -1.61, "DD-PBE0": -1.28, "HISS": -1.28, "HSE06, relaxed": -1.57}, "of_which_the_images'_correction_in_r²SCAN_eV": 0.11, "to_add_for_a_free_energy_eV": {"against": "1 bar of F₂ and 0.2 bar of O₂", "100 °C": -0.06}}, {"charge": "−1", "starting_structures": "53, of which 33 shared their charge with a band, or had no bond to hold it", "it_is": "a fluoride ion, with two electrons trapped near it", "its_anions": [{"atom": "F", "its_metals_(and_how_many_O_each_has)": "In at 2.12 Å (5 O), In at 2.15 Å (5 O), In at 2.30 Å (4 O)", "Bader_charge_e": -0.81}], "from_the_chosen_site_Å": 0.12, "film's_change": {"furthest_move": "O by 2.63 Å", "move_over_0.5_Å": "4 O", "bonds_broken": "3 In–O, 2 Ga–O and 1 Zn–O", "bonds_made": "3 In–O, 1 Ga–O and 3 Zn–O"}, "atoms_within_3.5_Å_xyz": "F 0.00 0.00 0.00; In 0.98 -0.96 1.61; In -1.69 -0.83 -1.04; In 0.09 2.13 -0.86; O -1.73 1.14 -1.82; O -0.20 -1.44 -2.41; O 2.81 -0.50 0.60; O 1.31 1.28 -2.27; O 1.35 1.14 2.35; O -0.88 -0.98 2.65; O -2.95 0.44 0.21; O 1.33 -2.81 0.63; In 2.99 0.62 -1.21; O 2.30 2.41 -0.03; O -1.89 -2.75 -0.12; Ga 0.33 2.63 2.04", "its_own_atoms'_wavenumbers_cm⁻¹": [446, 295, 176], "trapped_electrons'_Kohn–Sham_level_from_the_conduction_edge_eV": {"HSE06": -1.68, "DD-PBE0": -2.43, "HISS": -2.38, "HSE06, relaxed": -1.73}, "formation_energy_eV": {"r²SCAN": 1.06, "HSE06": 0.93, "DD-PBE0": 0.6, "HISS": 0.74, "HSE06, relaxed": 0.9}, "to_add_for_a_free_energy_eV": {"against": "1 bar of F₂ and 0.2 bar of O₂", "100 °C": -0.06}}], "between_the_charges'_forms_in_r²SCAN_Å": {"+1 and −1": 0.1}, "levels_from_the_conduction_edge_eV": {"(+1/−1)": {"r²SCAN": 1.42, "HSE06": 1.27, "DD-PBE0": 0.94, "HISS": 1.01, "HSE06, relaxed": 1.23}}, "stablest_of_these_charges_at_the_conduction_edge,_before_any_hop": {"r²SCAN": "+1", "HSE06": "+1", "DD-PBE0": "+1", "HISS": "+1", "HSE06, relaxed": "+1"}, "those_methods_agree_on_it": true, "formation_energy_of_this_site's_bare_vacancy,_before_any_settling_elsewhere,_by_charge_eV": {"+2": {"r²SCAN": 2.7, "HSE06": 2.73, "DD-PBE0": 3.43, "HISS": 3.74, "HSE06, relaxed": 2.79}, "0": {"r²SCAN": 3.21, "HSE06": 2.95, "DD-PBE0": 2.99, "HISS": 3.37, "HSE06, relaxed": 2.94}}, "energy_of_filling_it_from_½F₂,_with_electrons_at_the_conduction_edge_eV": {"from charge 0 to +1": {"r²SCAN": -4.99, "HSE06": -4.56, "DD-PBE0": -4.27, "HISS": -4.65, "HSE06, relaxed": -4.51}, "from charge +2 to +1": {"r²SCAN": -4.48, "HSE06": -4.34, "DD-PBE0": -4.71, "HISS": -5.02, "HSE06, relaxed": -4.36}}, "if_it_parts_into_that_vacancy_and_a_distant_ion": {"added_ions_compared_in_this_cell": 2, "formation_energy_of_the_lowest_at_−1_eV": {"r²SCAN": -3.19, "HSE06": -3.13, "DD-PBE0": -3.49, "HISS": -3.78, "HSE06, relaxed": -3.17}, "its_sum_with_the_neutral_vacancy's_eV": {"r²SCAN": 0.02, "HSE06": -0.18, "DD-PBE0": -0.5, "HISS": -0.41, "HSE06, relaxed": -0.23}, "that_sum_over_the_searched_form_at_−1_eV": {"r²SCAN": -1.03, "HSE06": -1.11, "DD-PBE0": -1.1, "HISS": -1.15, "HSE06, relaxed": -1.12}, "level_(+1/−1)_with_that_sum,_from_the_conduction_edge_eV": {"r²SCAN": 0.9, "HSE06": 0.72, "DD-PBE0": 0.39, "HISS": 0.44, "HSE06, relaxed": 0.67}}, "notes": ["At charge −1, the film doesn't go back once the defect is undone, but in r²SCAN stays 0.36 eV over where it began.", "In r²SCAN, HSE06, DD-PBE0, HISS and relaxed HSE06 it's a shallow donor here, unless the ion can leave its site behind, and this form at −1 is at most metastable."], "note_on_the_runs": "A run of rough relaxations has up to four, with the time of all and the steps of the longest.", "run_times": ["rough r²SCAN relaxations of a search, in our DFT code, 32 runs (168 atoms): 91 to 1,613 s each on 4 vCPUs (AMD EPYC, Intel Xeon).", "relaxations with a learned potential, and not DFT (168 atoms): 7 s on one shared H100.", "r²SCAN relaxation and single point, in our DFT code, 3 runs (168 atoms): 161 to 202 s each on 8 vCPUs (AMD EPYC).", "single points in HSE06, DD-PBE0, HISS, with the search for lower states, in our DFT code, 2 runs (168 atoms): 42 to 43 s each on one H100.", "HSE06 relaxation and single point, in our DFT code, 2 runs (168 atoms): 23 to 25 s each on one H100.", "r²SCAN force constants by finite differences, in our DFT code, 3 runs (168 atoms): 189 to 599 s each on 8 vCPUs (AMD EPYC, Intel Xeon).", "the molecule F₂ in each method, with its modes, in our DFT code (2 atoms): 148 s on 8 vCPUs (AMD EPYC).", "the molecule O₂ in each method, in our DFT code (2 atoms): 46 s on one H200.", "r²SCAN relaxation and single point, in our DFT code (168 atoms): 20 s on one H200.", "single points in HSE06, DD-PBE0, HISS, with the search for lower states, in our DFT code (168 atoms): 60 s on one H200.", "HSE06 relaxation and single point, in our DFT code (168 atoms): 28 s on one H200.", "single points in r²SCAN, HSE06, DD-PBE0, HISS, with the search for lower states, in our DFT code (168 atoms): 138 s on one H200.", "single points in HSE06, with the search for lower states, in our DFT code (168 atoms): 41 s on one H200."]}